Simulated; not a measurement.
{"formula": "LiGeVO5", "space_group": "P2_1/m", "property": "electric field gradients and quadrupole couplings", "method": {"name": "r²SCAN", "program": "dft", "known_error": "In our tests on 74 crystals, 83 quadrupole couplings of various elements lay typically 10% from the measured ones, and within 25% four times in five, though small ones can be far off."}, "notes": ["The gradients are for atoms at rest. Vzz is the tensor's principal value of largest size. A coupling is the size of eQVzz/h, for the isotope's tabulated quadrupole moment Q (Stone, IAEA, INDC(NDS)-0833, 2021). A site's number counts its element's sites in the structure's order.", "The remaining notes are on the crystal's structure and ground state.", "In a chromate or an alkali metal's vanadate, the gap in r²SCAN can be too wide, as four were by 15 to 23% in our tests."], "caution": "Some of these results are doubtful; see the notes after them.", "structure": {"cell": {"a": 4.693, "b": 6.304, "c": 6.529, "beta": 94.64}, "sites": [["Li", "2a", 0, 0, 0], ["Ge", "2e", 0.4777, 0.25, 0.7522], ["V", "2e", 0.6113, 0.25, 0.2491], ["O", "2e", 0.2736, 0.25, 0.1876], ["O", "2e", 0.6423, 0.25, 0.5216], ["O", "2e", 0.7412, 0.25, 0.955], ["O", "4f", 0.2577, 0.0257, 0.7659]], "relaxed_in": "r²SCAN", "starting_structure": "a calculated one from the Alexandria database"}, "values": {"sites": {"Li": {"Vzz_1e21_V_per_m2": 0.24, "asymmetry": 0.47, "isotope": "7Li", "quadrupole_coupling_size_MHz": 0.235, "highest_NQR_line_MHz": 0.122}, "Ge": {"Vzz_1e21_V_per_m2": -3.52, "asymmetry": 0.81, "isotope": "73Ge", "quadrupole_coupling_size_MHz": 16.7, "highest_NQR_line_MHz": 2.62}, "V": {"Vzz_1e21_V_per_m2": 4.23, "asymmetry": 0.48, "Vzz_axis": "at 25° to its shortest bond (to O)", "isotope": "51V", "quadrupole_coupling_size_MHz": 5.32, "highest_NQR_line_MHz": 1.11}, "O1": {"Vzz_1e21_V_per_m2": -0.79, "asymmetry": 0.4, "isotope": "17O", "quadrupole_coupling_size_MHz": 0.488, "highest_NQR_line_MHz": 0.142}, "O2": {"Vzz_1e21_V_per_m2": 9.32, "asymmetry": 0.15, "isotope": "17O", "quadrupole_coupling_size_MHz": 5.77, "highest_NQR_line_MHz": 1.72}, "O3": {"Vzz_1e21_V_per_m2": 10.1, "asymmetry": 0.56, "isotope": "17O", "quadrupole_coupling_size_MHz": 6.23, "highest_NQR_line_MHz": 1.77}, "O4": {"Vzz_1e21_V_per_m2": 9.44, "asymmetry": 0.58, "isotope": "17O", "quadrupole_coupling_size_MHz": 5.84, "highest_NQR_line_MHz": 1.66}}}, "ground_state": {"method": "r²SCAN", "program": "dft", "energy_above_hull_meV_per_atom": 53, "magnetic_order": "none"}, "notes_on_the_results": {"notes": ["By Löwdin's projections, V's d orbitals hold 3.18 electrons, and dxy + dx²−y² − (dxz + dyz)/2 − dz² is −0.10, with z along the axis of Vzz. These counts move charge from anions to cations, so they compare only between sites with like neighbours, and to about 0.03 electron. A positive imbalance makes Vzz more positive, but uneven p orbitals, which aren't counted, often outweigh it.", "Where the asymmetry is near 1, Vzz's sign and axis say little.", "The remaining notes are on the crystal's structure and ground state.", "Learned potentials relaxed some other structures of this formula and put them higher, and DFT didn't calculate them, so one may still be lower."]}, "run_times": {"this_property": ["r²SCAN single point with electric field gradients (16 atoms, 200 k-points): 7 s on 16 vCPUs (Intel Xeon).", "r²SCAN single point (16 atoms, 200 k-points): 8 s on 16 vCPUs (Intel Xeon).", "Together these used 4.0 vCPU-minutes."]}}